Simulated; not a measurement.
{"formula": "CeHfV2O6", "space_group": "P1", "property": "band gap", "method": {"name": "HSE06, without phonons or spin–orbit coupling", "program": "dft", "known_error": "In our tests on 44 magnetic insulators of 3d metals, HSE06 missed the measured gap, mostly an edge of absorption, by 0.7 eV on average, and was usually too wide."}, "notes": ["Whether the gap is direct is judged in the zone of the magnetic cell, which is twice as large as the crystal's primitive cell and folds its bands.", "HSE06 can hold up moments and open a false gap in a compound that is really a metal, as many with one d electron or a mixed valence are.", "Spin–orbit coupling, which is left out, splits a partly filled f shell, and may change this gap markedly.", "The remaining notes are on the crystal's structure and ground state.", "r²SCAN+U can choose the wrong magnetic order, or give one to a crystal that really has none."], "caution": "Some of these results are doubtful; see the notes after them.", "values": {"band_gap_eV": 2.05, "gap_type": "indirect", "least_direct_gap_eV": 2.12, "band_gap_with_spin_orbit_eV": null, "sizes_of_the_largest_moments_within_atomic_spheres_μB": {"V": 2.18, "Ce": 0.91}}, "structure": {"cell": {"a": 5.381, "b": 5.413, "c": 5.704, "alpha": 117.52, "beta": 90.31, "gamma": 119.4}, "sites": [["Ce", "1a", 0, 0, 0], ["Hf", "1a", 0.5184, 0.0357, 0.554], ["V", "1a", 0.2159, 0.4394, 0.6544], ["V", "1a", 0.7241, 0.4487, 0.1714], ["O", "1a", 0.1277, 0.57, 0.3973], ["O", "1a", 0.3736, 0.3133, 0.8627], ["O", "1a", 0.4429, 0.2754, 0.3953], ["O", "1a", 0.5574, 0.9383, 0.8691], ["O", "1a", 0.8238, 0.9478, 0.3924], ["O", "1a", 0.9387, 0.4898, 0.8615]], "relaxed_in": "r²SCAN+U (U = 1 eV on Ce and 1 eV on V)", "starting_structure": "a calculated one from the Alexandria database"}, "ground_state": {"method": "r²SCAN+U", "program": "dft", "energy_above_hull_meV_per_atom": 73, "band_gap_eV": 0.7, "band_gap_with_spin_orbit_eV": 0.66, "magnetic_order": "antiferromagnetic", "kind_of_order_is_decided_in_this_method": false}, "notes_on_the_results": {"notes": ["HSE06's result is from a start with the d or f orbitals filled another way.", "From the usual start a spin shrank or turned over, and the run ended within 1 meV per atom of it, with no atom moved.", "HSE06 with spin–orbit coupling isn't set up here for magnets. The change that the coupling makes in r²SCAN+U would leave a gap of 2.01 eV, but what it does to this partly filled shell there needn't hold in HSE06.", "The remaining notes are on the crystal's structure and ground state.", "The crystal's relaxation began in space group R3 with 10 atoms in the primitive cell, and didn't keep that symmetry.", "An order of f orbitals can distort a crystal far more here than it really does. The magnetic order is in doubt, since the runs that ranked the orders may have filled the orbitals differently."]}, "run_times": {"this_property": ["HSE06 single point with band energies, with its SCF unconverged (20 atoms, 32 k-points, bands at 5 k-points, spin-polarised): 3.9 min on 16 vCPUs (Intel Xeon).", "HSE06 single point with band energies, 2 runs (20 atoms, 32 k-points, bands at 5 k-points, spin-polarised): 48 to 55 min each on 16 vCPUs (Intel Xeon).", "PBEsol+U single point, 2 runs (20 atoms, 12 k-points, spin-polarised): 27 s to 5.7 min each on 4 vCPUs (Intel Xeon).", "PBEsol+U search for the lowest filling of the orbitals (20 atoms, 12 k-points, spin-polarised, light settings): 8.3 min on 4 vCPUs (Intel Xeon).", "Together these used 29 vCPU-hours."]}}